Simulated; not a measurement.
{"formula": "Sr2ScUS6", "space_group": "P2_1/c", "property": "magnetic ordering temperature, exchange couplings and magnons", "method": {"name": "r²SCAN fit to collinear orders' energies, with a classical Monte Carlo", "program": "The DFT code and UppASD 6.0.2", "known_error": "Our tests had too few crystals with such spins to give its error."}, "notes": ["These values belong to the calculated collinear order, which may well not be the real one, and another order would have others.", "The couplings are from the energies of collinear orders, with the relaxed crystal held. 13 runs were made, in cells of up to 40 atoms. The k-meshes have 12 to 24 points.", "The Curie–Weiss temperature is much rougher than an ordering temperature, and can have the wrong sign where couplings compete.", "With the same couplings, quantum spins S would have mean-field and Curie–Weiss temperatures (S + 1)/S times as large as these classical ones.", "The remaining notes are on the crystal's structure and ground state.", "A partly filled 5f shell has several states in r²SCAN, and a calculation can end in one that is up to 0.1 eV per atom above the lowest, with another gap and another ranking of the magnetic orders.", "The ground state's moments on uranium are the spins alone, without the orbital moments that spin–orbit coupling brings. The real moments on uranium, and their order, may be quite different, or they may vanish.", "r²SCAN puts the filled 5f levels of uranium too high and the empty ones too low, so the real gap may be much wider than r²SCAN's.", "With spin–orbit coupling a gap in r²SCAN is usually too narrow, so it needn't be nearer the real one than the gap without.", "r²SCAN can choose the wrong magnetic order, or give one to a crystal that really has none."], "caution": "Some of these results are doubtful; see the notes after them.", "structure": {"cell": {"a": 6.838, "b": 7.254, "c": 12, "beta": 124.29}, "sites": [["Sr", "4e", 0.2238, 0.0775, 0.7484], ["Sc", "2a", 0, 0, 0], ["U", "2d", 0.5, 0, 0.5], ["S", "4e", 0.1398, 0.1982, 0.4481], ["S", "4e", 0.2534, 0.6961, 0.4477], ["S", "4e", 0.349, 0.0254, 0.2476]], "relaxed_in": "r²SCAN", "starting_structure": "a calculated one from the Alexandria database"}, "values": {"neel_temperature_K": null}, "ground_state": {"method": "r²SCAN", "program": "dft", "energy_above_hull_meV_per_atom": 0, "magnetic_order": "antiferromagnetic"}, "notes_on_the_results": {"notes": ["The fit is too poor for any of the figures below to be given as a value. Such a misfit comes from couplings of more than two spins, from orbitals that are filled differently in different orders, or from longer couplings than could be fitted.", "They are fitted to E = −Σ J e·e over pairs of unit vectors, so a positive J favours parallel spins. There are 4 couplings, out to 7.3 Å, which take in those of longer bonds. Of the couplings, 2 are too small to tell from none, and taken as none. The fit misses the energies by 0.45 meV per spin, where those energies span 1.9 meV per spin. The spins are U 1.0 μB, by the orders' net moments. Spin–orbit coupling is left out, and the functional describes the f moments of U badly, so what follows may be far from the truth.", "The chief couplings in meV, each with the first atom's number of such neighbours and how their spins lie: U–U −0.22 (4 at 7.01 Å, parallel), −0.25 (4 at 7.05 Å, opposed).", "All of one atom's couplings add up to: U +0.11 meV. In such a sum each counts as positive where it favours this order. In the model, parallel spins lie 0.99 meV per spin above this order, with the structure held.", "Cooled in UppASD, the model ends in another collinear order, 0.88 meV per spin below this order. That gain is 94.3% of the cooled state's energy. In that state the U–U pairs at 7.01 Å that are parallel in this order have a mean cosine of −1.00. The gain is under twice what the fit misses its own energies by, so it doesn't show which state is really lower.", "In a classical Monte Carlo (UppASD) the cooled state orders at 5.5 K, against 7.2 K in mean field. That state isn't the collinear order that was calculated. The Curie–Weiss temperature is −7.2 K for these classical spins.", "The remaining notes are on the crystal's structure and ground state.", "The ground state's band edges weren't searched for again with spin–orbit coupling, so its gap with that may be too wide."]}, "run_times": {"this_property": ["r²SCAN single point, 12 runs (spin-polarised): from 9 s to 53 s (both of those: 40 atoms, 12 k-points) on 16 vCPUs, summing to 5.0 min.", "r²SCAN single point (20 atoms, 24 k-points, spin-polarised): 57 s on 4 vCPUs (Intel Xeon).", "UppASD, classical Heisenberg Monte Carlo temperature scan with the model's ground state (4 spins and 16 couplings per cell, supercells of some thousands of spins): 17 s on 16 vCPUs (Intel Xeon).", "Together these used 89 vCPU-minutes."]}}